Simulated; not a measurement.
{"formula": "V9Te8", "space_group": "P1", "property": "orbital make-up of the electronic states", "method": {"name": "r²SCAN, with Löwdin's projections of the states", "program": "our DFT code", "known_error": "In our tests on 61 crystals, our DFT code and VASP agreed within 0.05 eV on a centre and 1 point on a share nine times in ten, but another choice of orbitals often changes a share by 10 to 60% of itself, and typically moves a centre by 0.1 eV, or by 0.3 for an early metal's d and 0.7 for a metal's p."}, "notes": ["Our DFT code projects the states on free atoms' orbitals, made orthogonal by Löwdin's method, and our own script averages over energy, so counts and shares are approximate.", "A shell's centre is the mean energy of the middle 80% of its filled states, over all its element's atoms, and its marks are the means around their 10% and 90% points. Its count includes its share of the bonds, so a formally empty shell has one too.", "Energies are from the valence-band top, and states are counted down to −17 eV. A shell may have gaps between its marks, so its centre is a mean and needn't be a level. Weight in a distant band can pull a mark far out, and the centre too.", "The shares of the highest filled and the lowest empty state are means over any states that are degenerate with them. Those within 0.3 eV can differ, since a flatter band nearby can outweigh that state.", "The rest of the states lies in shells that aren't named, such as most elements' outer s, or in no orbital, as between the atoms. Most metals' empty p shells aren't projected on, so their neighbours' counts and shares take in part of that weight.", "These states are calculated without spin–orbit coupling, which would split Te 5p.", "The remaining notes are on the crystal's structure and ground state.", "r²SCAN can choose the wrong magnetic order, or give one to a crystal that really has none."], "caution": "The crystal's structure or ground state is in some doubt; see the notes after the results.", "values": {"filled_shells": {"V 3d": {"electrons_per_atom": 3.9, "centre_eV": -1.43, "lower_mark_eV": -3.7, "upper_mark_eV": -0.3}, "Te 5s": {"electrons_per_atom": 1.8, "centre_eV": -11.49, "lower_mark_eV": -12.3, "upper_mark_eV": -8.8}, "Te 5p": {"electrons_per_atom": 4.5, "centre_eV": -3.15, "lower_mark_eV": -5.0, "upper_mark_eV": -1.1}}, "shares_within_0.3_eV_of_the_valence_band_top_percent": {"V 3d": 77, "Te 5p": 20, "the rest": 2}, "shares_within_0.3_eV_of_the_conduction_band_bottom_percent": {"V 3d": 87, "Te 5p": 10, "the rest": 3}, "shares_of_the_highest_filled_state_percent": {"V 3d": 74, "Te 5p": 23, "the rest": 3}, "shares_of_the_lowest_empty_state_percent": {"V 3d": 88, "Te 5p": 10, "the rest": 2}}, "structure": {"cell": {"a": 7.33, "b": 7.308, "c": 7.928, "alpha": 74.07, "beta": 74.75, "gamma": 85.78}, "sites": [["V", "1a", 0, 0, 0], ["V", "1a", 0.0157, -0.0572, 0.5045], ["V", "1a", 0.0875, 0.7074, 0.8316], ["V", "1a", 0.0862, 0.7027, 0.2572], ["V", "1a", 0.1632, 0.4154, 0.0914], ["V", "1a", 0.1479, 0.4668, 0.5963], ["V", "1a", 0.3682, 0.7855, 0.9515], ["V", "1a", 0.3488, 0.777, 0.4615], ["V", "1a", 0.8004, 0.625, 0.1354], ["Te", "1a", 0.277, 0.0596, 0.664], ["Te", "1a", 0.2908, 0.0435, 0.1573], ["Te", "1a", 0.4331, 0.5114, 0.7615], ["Te", "1a", 0.4257, 0.5016, 0.259], ["Te", "1a", 0.7486, 0.908, 0.8334], ["Te", "1a", 0.7453, 0.8949, 0.3313], ["Te", "1a", 0.8984, 0.3563, 0.4244], ["Te", "1a", 0.8819, 0.3733, 0.9265]], "relaxed_in": "r²SCAN", "starting_structure": "a calculated one from the Materials Project"}, "ground_state": {"method": "r²SCAN", "program": "our DFT code", "energy_above_hull_meV_per_atom": 62, "magnetic_order": "antiferromagnetic"}, "notes_on_the_results": {"notes": ["The remaining notes are on the crystal's structure and ground state.", "The crystal's relaxation moved far from the starting structure.", "The ground state's band edges weren't searched for again with spin–orbit coupling, so its gap with that may be too wide.", "Without a U, the gap in r²SCAN of a compound with moments on an open d shell can be several times too narrow."]}, "run_times": {"this_property": ["Our DFT code, r²SCAN single point with density of states (34 atoms, 48 k-points, 294-point k-mesh for the density of states, spin-polarised): 16 min on 16 vCPUs (AMD EPYC)."]}}